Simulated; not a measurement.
{"formula": "NaTi2(PO4)3", "space_group": "R-3c", "property": "Bader charges", "method": {"name": "r²SCAN, with Bader's analysis of the density", "program": "our DFT code", "known_error": "In our tests on over 100 crystals, our DFT code's and VASP's mean charges of an element differed by 0.01 e in the median, and by about 0.3 e at most, in perchlorates, where our DFT code's match a calculation with all the electrons."}, "notes": ["A Bader charge is not an oxidation state: in a salt it's usually smaller, and in an alloy it also counts how the atoms share the space.", "Our own script averages the atoms' charges, and gives any maximum of the density on a bond between two like atoms of a non-metal or metalloid to those atoms.", "The remaining notes are on the crystal's structure and ground state.", "The gap in r²SCAN is typically 20 to 30% too narrow, by our tests."], "caution": "The crystal's structure or ground state is in some doubt; see the notes after the results.", "structure": {"cell": {"a": 8.541, "c": 21.722}, "sites": [["Na", "6b", 0, 0, 0], ["Ti", "12c", 0, 0, 0.1441], ["P", "18e", 0.2877, 0, 0.25], ["O", "36f", 0.0187, 0.1952, 0.1923], ["O", "36f", 0.0269, 0.1914, 0.913]], "relaxed_in": "r²SCAN", "starting_structure": "a calculated one from the Materials Project"}, "values": {"mean_charges_e": {"Na": 0.91, "Ti": 2.48, "P": 3.91, "O": -1.47}, "mean_basin_volumes_Å3": {"Na": 9.3, "Ti": 6.7, "P": 2.8, "O": 16.1}}, "ground_state": {"method": "r²SCAN", "program": "our DFT code", "energy_above_hull_meV_per_atom": 0, "magnetic_order": "none"}, "notes_on_the_results": {"notes": ["The remaining notes are on the crystal's structure and ground state.", "Learned potentials relaxed some other structures of this formula and put them higher, and DFT didn't calculate them, so one may still be lower."]}, "run_times": {"this_property": ["Our DFT code, r²SCAN single point with Bader charges (36 atoms, 108 k-points): 22 s on 16 vCPUs (AMD EPYC)."]}}